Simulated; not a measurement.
{"formula": "SrSbSe2F", "space_group": "P4/nmm", "property": "surface energy and work function", "of": {"face": "(1 0 1)", "terminations": ["Sb, with Se at 0.23 Å beneath it as cut", "F, with SrSe at 0.41 Å beneath it as cut"]}, "method": {"name": "r²SCAN+rVV10 on a slab", "program": "dft", "known_error": "In our r²SCAN tests, work functions were 0.2 eV too low on average and up to 0.7 (37 faces of 16 crystals), and five elements' mean surface energies within 21% of measurement; compounds' are untested."}, "notes": ["The surface stress is rough: in our test on one face of a metal, it went from 0.8 to 1.9 N/m with the mesh and the thickness.", "Layers, chains or molecules can stay where the learned potential left them, with forces under the limit, so the outer atoms' moves are unsure.", "The cut breaks 6.6 Sb–Se (2.90 Å), 6.6 Sr–Se (3.17 Å) and 3.3 Sr–F (2.48 Å) bonds per nm², besides 1.6 Sb–Se (3.49 Å) contacts, for the two new faces together.", "The slab's two sides differ, so its energy and stress are their means, and any pair of numbers is in the order of the terminations.", "The slab is bare and stoichiometric. A learned potential (PET-OMat) chose its cut and starting positions, from which r²SCAN+rVV10 relaxed it, with its middle held. A reconstruction may have been missed, and no other thickness was tried.", "The values leave out spin–orbit coupling.", "The remaining notes are on the crystal's structure and ground state.", "The ground state's two gaps alone don't show whether spin–orbit coupling has inverted the bands."], "caution": "Some of these results are doubtful; see the notes after them.", "structure": {"origin_choice": 2, "cell": {"a": 4.082, "c": 14.319}, "sites": [["Sr", "2c", 0.25, 0.25, 0.099], ["Sb", "2c", 0.25, 0.25, 0.6331], ["Se", "2c", 0.25, 0.25, 0.3894], ["Se", "2c", 0.25, 0.25, 0.8094], ["F", "2a", 0.75, 0.25, 0]], "relaxed_in": "r²SCAN+rVV10", "starting_structure": "a calculated one from the Materials Project", "slab": {"atoms": 30, "thickness_A": 11.8, "surface_cell": {"a": 4.08, "b": 14.89, "gamma": 90.0}}}, "values": {"mean_surface_energy_J_per_m2": 0.56, "work_function_eV": null, "mean_tensile_surface_stress_averaged_over_directions_N_per_m": 0.6, "outer_atoms_move_out_from_slab_middle_A": [{"Sb": -0.12}, {"F": 0.06}]}, "ground_state": {"method": "r²SCAN+rVV10", "program": "dft", "energy_above_hull_meV_per_atom": 0, "magnetic_order": "none"}, "notes_on_the_results": {"notes": ["The crystal has next to no gap, but the slab has one of 0.81 eV, and its Fermi level is taken at the middle of that. So its levels are unreliable, and aren't given as values.", "The remaining notes are on the crystal's structure and ground state.", "The ground state's bands, in r²SCAN+rVV10, touch or overlap only slightly, and that functional can close a real gap."]}, "run_times": {"this_property": ["The learned potential PET-OMat, first guess at the structure, which DFT may not use (10 atoms): 7 s on 4 vCPUs (AMD EPYC).", "The learned potential PET-OMat, screening and relaxations of candidate slabs, 4 runs (at most 128 atoms): from 35 s (1 face) to 3.4 min (13 faces) on 16 vCPUs (Intel Xeon), summing to 6.1 min.", "r²SCAN+rVV10 relaxation in a fixed cell, 4 runs (cell with vacuum): from 44 s (30 atoms, 27 k-points, 7 steps) to 1.8 min (30 atoms, 27 k-points, 8 steps) on 16 vCPUs (AMD EPYC), summing to 5.0 min.", "r²SCAN+rVV10 single point, 7 runs: from 22 s (10 atoms, 896 k-points) to 3.0 min (30 atoms, 56 k-points, cell with vacuum) on 16 vCPUs, summing to 10 min.", "r²SCAN+rVV10 single point with band energies, 4 runs (cell with vacuum): from 68 s to 2.5 min (both of those: 30 atoms, 56 k-points, bands at 21 k-points) on 16 vCPUs (AMD EPYC), summing to 7.4 min.", "Together these used 7.6 vCPU-hours.", "These runs were for 4 cuts of its faces together."]}}